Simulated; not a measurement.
{"formula": "Zr3TiPd2", "space_group": "P4mm", "property": "electric field gradients and quadrupole couplings", "method": {"name": "r²SCAN", "program": "our DFT code", "known_error": "In our tests on 74 crystals, 83 quadrupole couplings of various elements lay typically 10% from the measured ones, and within 25% four times in five, though small ones can be far off."}, "notes": ["The gradients are for atoms at rest. Vzz is the tensor's principal value of largest size. A coupling is the size of eQVzz/h, for the isotope's tabulated quadrupole moment Q (Stone, IAEA, INDC(NDS)-0833, 2021). A site's number counts its element's sites in the structure's order."], "caution": "Some of these results are doubtful; see the notes after them.", "values": {"sites": {"Zr1": {"Vzz_1e21_V_per_m2": 1.97, "asymmetry": 0.0, "isotope": "91Zr", "quadrupole_coupling_size_MHz": 8.37, "highest_NQR_line_MHz": 2.51}, "Zr2": {"Vzz_1e21_V_per_m2": 2.16, "asymmetry": 0.0, "isotope": "91Zr", "quadrupole_coupling_size_MHz": 9.2, "highest_NQR_line_MHz": 2.76}, "Zr3": {"Vzz_1e21_V_per_m2": 2.39, "asymmetry": 0.0, "isotope": "91Zr", "quadrupole_coupling_size_MHz": 10.2, "highest_NQR_line_MHz": 3.05}, "Ti": {"Vzz_1e21_V_per_m2": 2.05, "asymmetry": 0.0, "Vzz_axis": "along c", "isotope": "49Ti", "quadrupole_coupling_size_MHz": 12.3, "highest_NQR_line_MHz": 2.63}, "Pd1": {"Vzz_1e21_V_per_m2": -7.23, "asymmetry": 0.0, "isotope": "105Pd", "quadrupole_coupling_size_MHz": 115, "highest_NQR_line_MHz": 34.6}, "Pd2": {"Vzz_1e21_V_per_m2": -5.26, "asymmetry": 0.0, "isotope": "105Pd", "quadrupole_coupling_size_MHz": 83.9, "highest_NQR_line_MHz": 25.2}}}, "structure": {"cell": {"a": 3.266, "c": 10.696}, "sites": [["Zr", "1a", 0, 0, 0], ["Zr", "1a", 0, 0, 0.3261], ["Zr", "1b", 0.5, 0.5, 0.5212], ["Ti", "1b", 0.5, 0.5, 0.8262], ["Pd", "1a", 0, 0, 0.6872], ["Pd", "1b", 0.5, 0.5, 0.1626]], "relaxed_in": "r²SCAN", "starting_structure": "a calculated one from the Open Quantum Materials Database"}, "ground_state": {"method": "r²SCAN", "program": "our DFT code", "energy_above_hull_meV_per_atom": 19, "magnetic_order": "none"}, "notes_on_the_results": {"notes": ["The gradient at Pd1 and Pd2 is what is left of large parts that cancel. In our repeats of gradients over 0.3 × 10²¹ V/m² that passed our other checks, our DFT code's and VASP's sizes differed by over a quarter at 3 of 36 sites of Pd and 12 of 55 of Pt.", "At Zr1, Zr2, Zr3, Pd1 and Pd2, a coarser mesh of k-points may change the gradient by up to a quarter, or by 0.04 × 10²¹ V/m² where it is small."]}, "run_times": {"this_property": ["Our DFT code, r²SCAN single point with electric field gradients (6 atoms, 3,380 k-points): 15 s on 16 vCPUs (AMD EPYC).", "Our DFT code, r²SCAN single point with electric field gradients (6 atoms, 1,568 k-points): 31 s on 4 vCPUs (AMD EPYC).", "Together these used 6.1 vCPU-minutes."]}}